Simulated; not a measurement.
{"formula": "YSc3Se6", "space_group": "P2_1/m", "property": "point defect", "of": {"defect": "F on Se's site", "site": ["Se", "2e", 0.4534, 0.25, 0.113]}, "method": {"name": "r²SCAN supercell at one k-point, searched from several starting structures in PBEsol, corrected for its size, and set against HSE06's band edges", "program": "VASP 6.6.1, with our DFT code for the band edges and the permittivity, and pydefect 0.10.1 for the correction"}, "notes": ["Only the nearest neighbours are listed, so longer bonds may be left out."], "caution": "Some of these results are doubtful; see the notes after them.", "values": {"host_band_gap_eV": 1.17, "stable_charges": [1, 0], "transition_levels": [{"charges": "+1/0", "above_valence_band_eV": 1.14, "below_conduction_band_eV": 0.03, "kind": "shallow donor"}], "formation_energy_with_fermi_level_at_valence_band_top_eV": {"+1": -0.6, "0": 0.54}, "formation_energy_with_fermi_level_in_mid_gap_eV": -0.01, "growth_for_these_energies": {"favours_the_defect": "most", "chemical_potentials_from_elements_at_0_K_eV": {"F": -5.17, "Se": -2.03}, "in_equilibrium_with": ["the phases into which the crystal would decompose, in its place", "solid Sc₂Se₃ from the Materials Project", "solid Y₂Se₃ from the Materials Project", "solid YF₃ from the Materials Project", "solid Sc₃Se₄ (structure by analogy)"]}}, "structure": {"cell": {"a": 11.561, "b": 3.909, "c": 11.381, "beta": 112.37}, "sites": [["Y", "2e", 0.0491, 0.25, 0.2056], ["Sc", "2e", 0.1662, 0.25, 0.5957], ["Sc", "2e", 0.437, 0.25, 0.338], ["Sc", "2e", 0.7058, 0.25, 0.9802], ["Se", "2e", 0.1064, 0.25, 0.9684], ["Se", "2e", 0.3923, 0.25, 0.5616], ["Se", "2e", 0.4534, 0.25, 0.113], ["Se", "2e", 0.7418, 0.25, 0.757], ["Se", "2e", 0.7911, 0.25, 0.2385], ["Se", "2e", 0.9264, 0.25, 0.5878]], "relaxed_in": "r²SCAN", "starting_structure": "a calculated one from the Alexandria database"}, "ground_state": {"method": "r²SCAN", "program": "our DFT code", "energy_above_hull_meV_per_atom": 38, "magnetic_order": "none"}, "notes_on_the_results": {"notes": ["Charges from +1 to −1 were calculated, in a supercell of 60 atoms whose images lie 11.4 Å apart. There, at one mean-value k-point, away from Γ, VASP relaxed 13 defect structures with PBEsol, and then, with r²SCAN, the best at each charge that the defect held. A relaxation stops, often at its first step in the second functional, once it is predicted to gain under 4 meV more in the first or 8 meV in the second, and that gain is counted. One that runs out of steps may have up to 50 meV left. The size correction (after Kumagai and Oba) uses a static permittivity of 18 to 22 by axis. Of three sites it is on the one that is lowest at a charge of +1, by 0.20 and 0.96 eV in PBEsol. Its other charges were started only there, and on another site its levels may differ. Of the six sites that Se has, only three were calculated.", "Aligned by the mean electrostatic potential, HSE06's valence-band top lies 0.21 eV below r²SCAN's, and its conduction-band bottom 0.18 eV above r²SCAN's, whose gap is 0.78 eV with the supercell's settings. Unless it is said below, a deep level stays put while those edges move, so its depth changes by that edge's shift.", "The level (+1/0) is shallow: no deeper state of its electron was found by a search that began in PBEsol, and a hydrogen-like model with a calculated band mass of 0.8 free-electron masses binds it by roughly 0.028 eV.", "At a charge of +1, it has 2 Sc at 2.08 Å, where Se had 3 Sc at 2.62 Å (of which 1 Sc is now 3.33 Å away), and lies 0.8 Å off the site.", "These energies put the crystal 38 meV per atom above its competing phases of other formulas, so it is taken as level with them, which narrows the chemical potentials' range or fixes them.", "At a charge of −1 the extra electrons spread widely from each of the search's usual starting structures that settled in PBEsol, whose conduction band lies too low. So four distorted starting structures were relaxed again at a k-point where that band lies 0.47 eV higher. None gave a settled structure with those electrons localised in the gap. A DX centre isn't ruled out.", "F₂ is taken as no richer than at 1000 K and 1 bar, and all else is at 0 K. With the Fermi level less than 0.60 eV above the valence-band top its energy is below zero, so it would form until it had pushed the Fermi level back.", "The remaining notes are on the crystal's structure and ground state.", "At its size, the gap in r²SCAN is typically 20 to 40% too narrow, by our tests, and can be under half the real one."], "on_the_method": {"known_error": "Twenty donors' levels were 0.15 eV from measured ones on average, but the seven deeper than 0.1 eV were 0.4 off and the worst 1.4; formation energies were 0.5 eV off for Schottky and Frenkel pairs, nearly all in halides, and a like calculation of neutral oxygen vacancies was 0.8 eV off."}}, "run_times": {"this_property": ["Our DFT code, r²SCAN single point (20 atoms, 24 k-points): 44 s on 4 vCPUs (Intel Xeon).", "Our DFT code, HSE06 single point (20 atoms, 48 k-points): 3.9 min on 32 vCPUs (Intel Xeon).", "Our DFT code, r²SCAN single point with band energies (20 atoms, 48 k-points, bands at 4 k-points): 11 s on 16 vCPUs (AMD EPYC).", "Our DFT code, r²SCAN DFPT Γ-point phonons, permittivity and Born charges with their ground state (20 atoms, 90 k-points, further k-points of its own for the field's response): 5.5 min on 16 vCPUs (AMD EPYC).", "pydefect, finite-size charge corrections, 11 runs: 2 s each on 4 vCPUs, summing to 22 s.", "Its runs, timed or not, include those on the perfect crystal, and any on an element, but not those behind its hull of competing phases."]}}